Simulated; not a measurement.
{"formula": "Ca2Mn9O13", "space_group": "P-1", "property": "relaxed structure and formation energy", "method": {"name": "r²SCAN+U (U = 1.7 eV on Mn)", "program": "dft", "known_error": "On oxides and halides with a U in our tests, it missed measured formation enthalpies by 0.03 eV per atom and volumes by 1% on average. Its competing phases and elements may have used any of our builds. Put on one zero, their energies agreed within 0.13 meV per atom in nine of ten, but about one magnetic run in fifty ended in another state."}, "notes": ["A learned potential took the relaxation's first steps, and DFT finished it. No distortion of lower symmetry was looked for, except any that an order of spins or orbitals brings, so the crystal may be unstable against one.", "The hull is built from a list of measured and predicted phases of these elements, in the same method. Most of those were relaxed by a learned potential and then loosely by DFT, which in a few left the potential's cell as it was.", "The energies of the metals with a U, and of O₂, F₂ and Cl₂, each have a shift that is fitted to measured formation enthalpies.", "The states at the Fermi level are averaged over about 0.1 eV.", "A label such as Mn1 counts that element's sites, in the structure's order.", "The formation energy is relative to fcc Ca, Mn's fitted energy and O₂'s fitted energy.", "r²SCAN+U can choose the wrong magnetic order, or give one to a crystal that really has none.", "With a U, an order of the d orbitals can distort a crystal far more than it really does."], "caution": "Some of these results are doubtful; see the notes after them.", "values": {"formation_energy_eV_per_atom": -2.221, "energy_above_hull_meV_per_atom": 40, "band_gap_eV": 0.0, "states_at_fermi_level_per_eV_per_atom": 0.11, "unenhanced_sommerfeld_coefficient_mJ_per_K2_per_mol_of_atoms": 0.27, "density_g_per_cm3": 4.84, "volume_Å3_per_atom": 11.18, "magnetic_order": "antiferromagnetic", "kind_of_order_is_decided_in_this_method": false, "net_moment_μB_per_formula_unit": 0.0, "dimensions_of_bonding": 3, "is_polar": false, "nearest_neighbours_Å": {"Mn–O": 1.88, "Ca–O": 2.23}, "neighbours": {"Ca": "8 O at 2.23 to 2.92 Å", "Mn1 and Mn5": "6 O at 1.94 to 2.39 Å [MnO₆ octahedron, uneven bonds, angles 80 to 103°]", "Mn2": "6 O at 1.92 to 2.32 Å [MnO₆ octahedron, uneven bonds, angles 85 to 97°]", "Mn3": "6 O (4 at 1.88 to 2.01 and 2 at 2.32 to 2.44 Å) [MnO₆ octahedron, uneven bonds, angles 82 to 96°]", "Mn4": "6 O (5 at 1.97 to 2.30 and 1 at 2.61 Å) [MnO₆ octahedron, uneven bonds, angles 72 to 107°]", "O1": "6 Mn (2 at 2.13, 2 at 2.24 and 2 at 2.32 Å)", "O2 and O5": "5 Mn at 1.96 to 2.39 Å and 1 Ca at 2.89 to 2.92 Å", "O3 and O4": "3 Mn at 1.88 to 2.24 Å and 2 Ca at 2.37 to 2.61 Å", "O6": "6 Mn at 2.01 to 2.61 Å", "O7": "2 Mn at 1.94 and 1.97 Å (126° apart) and 2 Ca at 2.23 and 2.28 Å"}, "shortest_distances_of_other_pairs_Å": {"Mn–Mn": 3.0, "Ca–Ca": 3.12, "Ca–Mn": 3.13}, "lowest_mixture_of_other_formulas": [{"formula": "CaMn2O4", "space_group": "Pbcm", "share_of_atoms": 0.583, "formation_energy_eV_per_atom": -2.469}, {"formula": "MnO", "space_group": "Fm-3m", "share_of_atoms": 0.417, "formation_energy_eV_per_atom": -1.97, "structure_is_from": "the Materials Project"}], "energy_above_that_mixture_meV_per_atom": 40}, "structure": {"cell": {"a": 3.124, "b": 5.254, "c": 16.964, "alpha": 98.11, "beta": 91.27, "gamma": 102.93}, "sites": [["Ca", "2i", 0.2137, 0.5509, 0.2711], ["Mn", "1a", 0, 0, 0], ["Mn", "2i", 0.1611, 0.2995, 0.5402], ["Mn", "2i", 0.2858, 0.5084, 0.9196], ["Mn", "2i", 0.452, 0.011, 0.1695], ["Mn", "2i", 0.4905, 0.8875, 0.6229], ["O", "1f", 0.5, 0, 0.5], ["O", "2i", 0.0468, 0.2457, 0.1131], ["O", "2i", 0.1415, 0.1785, 0.6418], ["O", "2i", 0.1761, 0.2733, 0.8232], ["O", "2i", 0.1822, 0.4064, 0.4315], ["O", "2i", 0.3925, 0.7236, 0.0291], ["O", "2i", 0.4168, 0.764, 0.7254]], "relaxed_in": "r²SCAN+U (U = 1.7 eV on Mn)", "before_relaxation": {"source": "a calculated one from the Materials Project", "space_group": "C2/m", "cell": {"a": 10.406, "b": 3.163, "c": 17.18, "beta": 99.04}, "sites": [["Ca", "4i", 0.2709, 0, 0.2695], ["Mn", "2a", 0, 0, 0], ["Mn", "4i", 0.1529, 0, 0.5401], ["Mn", "4i", 0.2584, 0, 0.9197], ["Mn", "4i", 0.4468, 0, 0.623], ["Mn", "4i", 0.4997, 0, 0.8326], ["O", "2d", 0, 0.5, 0.5], ["O", "4i", 0.0926, 0, 0.641], ["O", "4i", 0.1163, 0, 0.1136], ["O", "4i", 0.1387, 0, 0.8209], ["O", "4i", 0.1992, 0, 0.4327], ["O", "4i", 0.3583, 0, 0.0307], ["O", "4i", 0.3844, 0, 0.7265]]}}, "notes_on_the_results": {"notes": ["The crystal's relaxation began in space group C2/m with 24 atoms in the primitive cell, and didn't keep that symmetry.", "Through its 8 O, Ca shares faces with 2 Ca, edges with 10 Mn, and corners with 6 Mn. Through its 6 O, each Mn shares edges with 0 to 3 Ca and 7 to 12 Mn, and corners with 0 to 2 Ca and 4 to 5 Mn (Mn–O–Mn 126 to 180°).", "No other structure of this formula was found to lie lower.", "Occupations of the d shells' natural orbitals, out of 1 for each spin, with U = 1.7 eV on Mn: Mn1, majority 1.00 × 2, 0.99 × 2, 0.96 and minority 0.11, 0.09, 0.04, 0.03 × 2; Mn2, majority 1.00 × 3, 0.98, 0.68 and minority 0.19, 0.10, 0.07, 0.06, 0.04; Mn3, majority 1.00 × 3, 0.98, 0.56 and minority 0.23, 0.11, 0.08 × 2, 0.06; Mn5, majority 1.00 × 3, 0.98, 0.83 and minority 0.14, 0.10, 0.06, 0.05, 0.04. Other sites are left out.", "The electrons with a U may settle in several states, and this is the lowest that a search found in this cell. The orbitals with a U have less symmetry than the starting structure, and the atoms were free to follow.", "The crystal comes out as a metal with its U, which suits insulators: a U favours moments, and an order of charges or orbitals that would open a gap can be missed."]}, "run_times": {"relaxation_and_ground_state": ["The learned potential PET-OMat, first guess at the structure, which DFT may not use (24 atoms): 12 s on 4 vCPUs (AMD EPYC).", "r²SCAN+U single point, 2 runs (24 atoms, 40 k-points, spin-polarised): 25 to 28 s each on 4 vCPUs (AMD EPYC).", "r²SCAN+U single point, 145 runs (spin-polarised): from 10 s (24 atoms, 108 k-points, light settings) to 4.2 min (48 atoms, 216 k-points) on 16 vCPUs, summing to 85 min.", "r²SCAN+U search for the lowest filling of the orbitals, 2 runs (24 atoms, 15 k-points, spin-polarised, light settings): 80 s to 1.8 min each on 4 vCPUs (AMD EPYC).", "r²SCAN+U search for the lowest filling of the orbitals (48 atoms, 9 k-points, spin-polarised, light settings): 22 s on 16 vCPUs (AMD EPYC).", "r²SCAN+U relaxation, 15 runs (spin-polarised): from 48 s (24 atoms, 144 k-points, 6 steps) to 3.4 min (48 atoms, 70 k-points, 10 steps) on 16 vCPUs (AMD EPYC), summing to 31 min.", "r²SCAN+U single point with band energies (48 atoms, 216 k-points, bands at 250 k-points, spin-polarised): 6.0 min on 16 vCPUs (AMD EPYC).", "Together these used 33 vCPU-hours."]}}